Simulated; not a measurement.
{"material": "amorphous SiO₂/largely crystalline HfO₂ with an oxide layer of 50% Ca and 50% V", "family": "dipole layers between amorphous silica and largely crystalline hafnia", "design": {"dopant": "V", "codopant": "Ca", "share": 50}, "added_cations_1e14_per_cm2": {"Ca": 3.63, "V": 3.63}, "method": "Learned potentials made this structure. NEP89 quenched the two films, and PET-MAD relaxed them, and then, with every mass set to 25 u, melted the middle of the stack at 5000 K, held it at 3200 K for 4.5 ps, cooled it to 1400 K in 9 ps and then to 100 K, and relaxed it. r²SCAN at 500 eV (PAW, Γ point, dipole correction) then relaxed it for up to 12 steps, towards 0.12 eV/Å. Atoms tagged 0 stayed where the potentials put them, and those tagged 2 moved as one body. The undoped stacks' and crystalline oxides' values were calculated beforehand in the DFT code, with the same PAW files. A threshold shift is the vacuum step of a blank, which is the same stack with a layer of HfO₂, less this stack's.", "check_against_measurements": "This method missed its check: for six elements, differences between mean shifts were 0.32 V off, where 0.25 was allowed and predicting no change gives 0.44. That supports a large change's direction, and not its size. The other quantities are unchecked. No measured shift was compared for Ca. No measured shift was compared for V.", "limits": "There is no silicon channel, gate metal or fixed charge, and the layer was put at the interface by hand. The potentials have no explicit long-range electrostatics. PET-MAD's energies favour large dipoles more than r²SCAN's do, so it probably exaggerates differences between layers. The slab's free faces can set its gap. The melt's height is fixed by an assumed volume for each oxide, which the added thickness mostly repeats.", "note": "This is one small glass. Its step scatters from glass to glass by 0.6 to 1.2 V, depending on the layer, so only the mean of many is a prediction. A state's shares are as the DFT code divides it among the atoms, and another division would give other shares.", "zero_of_the_shifts": "The blank only adds HfO₂ to HfO₂, which should shift nothing, yet its vacuum step lies 0.26 ± 0.05 V from that of the stack with no layer, for an unknown cause. So the zero of these shifts is unsure by about that much, and those from the blank were mostly more negative than the measured ones.", "threshold_shift_of_all_cells_V": {"mean": -0.454, "standard_error": 0.074, "cells": 126, "mean_from_the_stack_with_no_layer": -0.197}, "left_out_of_the_mean_because": "the gap was under 0.2 eV", "r2SCAN": {"vacuum_step_hafnia_less_silica_eV": -3.044, "slab_gap_eV": 0.035, "highest_filled_state_shares": {"O": 0.94, "Si": 0.06, "Hf": 0.0, "V": 0.0, "Ca": 0.0}, "lowest_empty_state_shares": {"O": 0.24, "Si": 0.0, "Hf": 0.02, "V": 0.73, "Ca": 0.01}, "threshold_shift_V": 1.989, "largest_force_left_eV_per_angstrom": 0.069, "dopants": {"Ca": {"effective_coordination_number": 5.47, "oxygen_bond_angstrom": 2.388, "share_of_its_oxygens_on_Si": 0.09, "share_of_its_oxygens_on_Hf": 0.64}, "V": {"effective_coordination_number": 3.75, "oxygen_bond_angstrom": 1.72, "share_of_its_oxygens_on_Si": 0.07, "share_of_its_oxygens_on_Hf": 0.47}}, "Si_O_Si_bridges": 47, "oxygens_on_one_Si": 2, "O_O_bonds": 0}, "structure_from_the_learned_potentials": {"cell_angstrom": [10.5, 10.5, 29.0], "elements": "O Si O O O Si Si Si Si O O Si O O Si O O Si O O O Si O O O O O Si Si Si O O O O O Si O Si O Si O O O Si Si O O O Si Si O O Si O Si O O O O O O Si O O Si O O O O O O Si Hf O O Hf O Hf O Hf O O Hf O Hf O O O O O Hf Hf Hf O O Hf O O O Hf O Hf O Hf O O O O Hf Hf Hf Hf O Hf O O O Hf O O O O O Hf O Hf O O O O Hf O O O O Hf O O O O O Hf O O V Ca O V O O O Ca O O O O V Ca O O O Ca O V O O", "tags": "0001011010000111101011011110001101000101110000011001111010000110010101112222112111222211111122212211222211112211122221122121221111122111212222111111111111111111111111", "positions_angstrom": [[9.705, 2.914, 5.113], [5.353, 4.503, 6.523], [2.316, 9.972, 5.637], [6.136, 3.793, 10.457], [0.91, 6.389, 7.453], [9.262, 6.255, 12.654], [5.239, 0.012, 11.584], [0.956, 6.766, 5.854], [1.545, 7.104, 11.447], [6.154, 0.969, 7.719], [7.594, 1.298, 5.551], [10.492, 2.656, 8.263], [0.578, 3.699, 7.167], [7.81, 8.528, 10.062], [4.956, 2.708, 10.716], [1.508, 7.267, 9.839], [2.197, 10.118, 10.038], [9.18, 1.547, 5.889], [5.256, 10.187, 10.018], [6.654, 5.392, 6.144], [1.092, 3.669, 11.535], [2.272, 9.947, 11.651], [1.204, 1.643, 8.641], [0.97, 0.225, 12.265], [7.954, 7.305, 12.349], [5.602, 1.596, 11.74], [9.197, 4.766, 11.909], [7.882, 5.614, 7.149], [3.874, 9.891, 6.174], [2.011, 6.292, 8.639], [0.032, 6.986, 11.979], [5.826, 8.622, 8.264], [5.508, 2.968, 6.006], [2.507, 5.835, 11.794], [10.183, 0.298, 5.54], [0.75, 9.684, 6.103], [4.953, 0.424, 5.471], [6.898, 7.725, 8.936], [9.308, 1.839, 7.488], [2.4, 4.426, 10.966], [10.152, 0.106, 9.99], [3.691, 3.532, 11.318], [0.666, 5.363, 5.031], [6.073, 1.426, 6.153], [3.725, 6.947, 6.336], [9.153, 5.271, 6.305], [5.13, 4.514, 8.144], [2.239, 4.841, 9.388], [10.006, 3.493, 11.218], [10.303, 4.247, 5.846], [4.221, 5.457, 5.879], [9.909, 3.396, 9.597], [0.99, 0.09, 9.052], [8.881, 9.91, 12.1], [6.318, 4.816, 9.223], [3.804, 10.355, 7.738], [9.558, 2.026, 11.805], [2.442, 7.147, 5.4], [4.506, 8.368, 6.099], [0.769, 9.697, 7.736], [0.193, 8.203, 5.637], [7.793, 8.809, 11.628], [6.287, 9.343, 12.18], [7.91, 7.113, 7.8], [4.909, 0.551, 8.688], [2.221, 8.397, 12.104], [7.689, 4.542, 8.371], [4.412, 1.958, 9.387], [3.37, 6.848, 7.932], [3.735, 10.386, 12.191], [6.323, 6.354, 9.761], [9.998, 0.471, 11.562], [0.882, 6.517, 23.531], [0.874, 2.515, 21.963], [0.882, 5.04, 22.147], [4.38, 1.263, 23.543], [9.38, 9.243, 16.568], [2.646, 10.168, 18.507], [2.631, 5.367, 23.963], [0.913, 2.246, 19.838], [0.761, 6.096, 18.116], [7.405, 8.454, 18.145], [6.129, 3.927, 22.437], [6.132, 0.115, 23.969], [0.878, 1.26, 23.542], [7.878, 10.294, 22.149], [6.091, 3.621, 20.277], [4.346, 8.841, 18.373], [5.276, 6.253, 18.974], [4.427, 5.758, 14.63], [6.252, 4.574, 18.422], [4.384, 2.284, 19.843], [7.88, 6.516, 23.534], [4.376, 7.764, 21.955], [0.88, 10.295, 22.141], [9.583, 4.873, 18.626], [2.628, 2.557, 23.917], [7.875, 2.517, 21.957], [2.658, 1.101, 20.006], [9.811, 10.176, 18.457], [6.132, 7.806, 23.911], [7.879, 1.265, 23.541], [4.381, 10.292, 22.154], [2.63, 3.925, 22.441], [9.609, 3.614, 20.311], [4.449, 0.933, 18.231], [0.935, 0.858, 18.173], [7.74, 5.771, 19.049], [6.13, 9.178, 22.439], [9.629, 9.181, 22.427], [6.11, 10.108, 18.679], [2.472, 4.831, 18.361], [7.257, 7.556, 15.328], [4.38, 6.511, 23.538], [2.624, 7.809, 23.908], [9.622, 2.561, 23.919], [7.876, 7.766, 21.948], [0.927, 7.472, 19.749], [0.991, 8.808, 18.219], [9.631, 5.372, 23.961], [4.379, 5.04, 22.148], [7.944, 3.36, 18.282], [9.63, 7.812, 23.898], [4.242, 7.577, 19.926], [4.376, 2.513, 21.958], [2.628, 9.178, 22.433], [2.656, 3.652, 20.216], [9.753, 6.409, 20.069], [9.575, 8.918, 20.096], [6.131, 8.748, 20.328], [7.958, 7.552, 19.843], [9.631, 0.117, 23.959], [6.13, 5.365, 23.961], [9.72, 1.084, 20.025], [2.574, 8.917, 20.275], [7.951, 2.113, 19.849], [2.625, 0.115, 23.962], [2.631, 6.327, 19.838], [7.879, 5.044, 22.146], [0.882, 7.766, 21.944], [6.127, 2.558, 23.912], [9.628, 3.929, 22.442], [4.344, 3.618, 18.194], [2.516, 4.112, 16.206], [7.84, 5.766, 15.421], [5.339, 7.314, 16.793], [4.573, 8.608, 14.638], [7.743, 9.188, 15.943], [1.758, 6.488, 14.785], [6.138, 1.082, 20.108], [3.038, 10.304, 16.397], [0.152, 7.182, 16.114], [9.122, 5.37, 16.615], [4.732, 0.974, 14.728], [7.809, 10.121, 14.682], [0.823, 3.602, 18.359], [2.993, 5.659, 15.501], [5.668, 7.045, 13.275], [6.491, 5.34, 16.568], [6.023, 9.807, 16.545], [7.247, 4.995, 14.13], [3.695, 2.238, 16.362], [9.4, 6.326, 14.264], [4.51, 10.043, 15.499], [3.281, 6.376, 17.079], [7.926, 0.546, 18.332]]}, "structure_after_r2SCAN": {"cell_angstrom": [10.5, 10.5, 29.0], "elements": "O Si O O O Si Si Si Si O O Si O O Si O O Si O O O Si O O O O O Si Si Si O O O O O Si O Si O Si O O O Si Si O O O Si Si O O Si O Si O O O O O O Si O O Si O O O O O O Si Hf O O Hf O Hf O Hf O O Hf O Hf O O O O O Hf Hf Hf O O Hf O O O Hf O Hf O Hf O O O O Hf Hf Hf Hf O Hf O O O Hf O O O O O Hf O Hf O O O O Hf O O O O Hf O O O O O Hf O O V Ca O V O O O Ca O O O O V Ca O O O Ca O V O O", "tags": "0001011010000111101011011110001101000101110000011001111010000110010101112222112111222211111122212211222211112211122221122121221111122111212222111111111111111111111111", "positions_angstrom": [[9.705, 2.914, 5.113], [5.353, 4.503, 6.523], [2.316, 9.972, 5.637], [6.102, 3.809, 10.489], [0.91, 6.389, 7.453], [9.262, 6.132, 12.578], [5.262, 0.001, 11.589], [0.956, 6.766, 5.854], [1.567, 7.07, 11.456], [6.154, 0.969, 7.719], [7.594, 1.298, 5.551], [10.492, 2.656, 8.263], [0.578, 3.699, 7.167], [7.812, 8.481, 10.1], [4.939, 2.686, 10.718], [1.467, 7.232, 9.852], [2.198, 10.093, 10.013], [9.18, 1.547, 5.889], [5.278, 10.22, 10.019], [6.654, 5.392, 6.144], [1.079, 3.678, 11.523], [2.28, 9.926, 11.62], [1.204, 1.643, 8.641], [0.994, 0.217, 12.257], [7.984, 7.21, 12.343], [5.567, 1.605, 11.772], [9.143, 4.715, 11.749], [7.882, 5.614, 7.149], [3.874, 9.891, 6.174], [2.011, 6.292, 8.639], [0.097, 6.876, 12.083], [5.764, 8.533, 8.329], [5.508, 2.968, 6.006], [2.585, 5.828, 11.754], [10.183, 0.298, 5.54], [0.75, 9.684, 6.103], [4.953, 0.424, 5.471], [6.899, 7.702, 8.96], [9.308, 1.839, 7.488], [2.395, 4.415, 10.943], [10.157, 0.088, 9.987], [3.682, 3.523, 11.332], [0.666, 5.363, 5.031], [6.073, 1.426, 6.153], [3.725, 6.947, 6.336], [9.153, 5.271, 6.305], [5.13, 4.514, 8.144], [2.237, 4.827, 9.372], [10.004, 3.434, 11.187], [10.303, 4.247, 5.846], [4.221, 5.457, 5.879], [9.891, 3.365, 9.581], [0.989, 0.088, 9.044], [8.943, 9.824, 12.113], [6.32, 4.8, 9.221], [3.804, 10.355, 7.738], [9.571, 1.981, 11.808], [2.442, 7.147, 5.4], [4.506, 8.368, 6.099], [0.769, 9.697, 7.736], [0.193, 8.203, 5.637], [7.788, 8.762, 11.672], [6.342, 9.402, 12.168], [7.91, 7.113, 7.8], [4.909, 0.551, 8.688], [2.185, 8.389, 12.105], [7.689, 4.542, 8.371], [4.406, 1.968, 9.378], [3.37, 6.848, 7.932], [3.734, 10.367, 12.152], [6.352, 6.313, 9.825], [10.011, 0.42, 11.563], [0.858, 5.393, 23.246], [0.85, 1.391, 21.678], [0.858, 3.916, 21.862], [4.356, 0.139, 23.258], [9.369, 8.201, 16.359], [2.636, 9.085, 18.229], [2.608, 4.242, 23.678], [0.889, 1.164, 19.544], [0.751, 5.014, 17.866], [7.408, 7.396, 17.886], [6.105, 2.802, 22.152], [6.108, -1.009, 23.684], [0.854, 0.136, 23.258], [7.854, 9.17, 21.864], [6.084, 2.521, 19.971], [4.316, 7.757, 18.111], [5.205, 5.147, 18.646], [4.415, 4.894, 14.41], [6.233, 3.505, 18.078], [4.365, 1.209, 19.552], [7.856, 5.392, 23.249], [4.352, 6.64, 21.67], [0.856, 9.171, 21.856], [9.554, 3.807, 18.319], [2.605, 1.433, 23.632], [7.851, 1.392, 21.672], [2.634, 0.012, 19.732], [9.793, 9.099, 18.196], [6.108, 6.682, 23.626], [7.855, 0.141, 23.256], [4.357, 9.167, 21.869], [2.606, 2.8, 22.156], [9.582, 2.524, 20.02], [4.416, -0.147, 17.97], [0.924, -0.22, 17.894], [7.695, 4.669, 18.812], [6.106, 8.054, 22.154], [9.605, 8.057, 22.142], [6.077, 9.022, 18.419], [2.454, 3.765, 18.07], [7.093, 6.601, 15.098], [4.356, 5.387, 23.253], [2.6, 6.685, 23.623], [9.598, 1.436, 23.634], [7.852, 6.642, 21.663], [0.908, 6.38, 19.471], [0.978, 7.723, 17.941], [9.607, 4.247, 23.676], [4.355, 3.916, 21.863], [7.932, 2.286, 17.968], [9.606, 6.687, 23.613], [4.22, 6.476, 19.635], [4.352, 1.388, 21.673], [2.604, 8.053, 22.148], [2.633, 2.561, 19.936], [9.723, 5.326, 19.775], [9.565, 7.826, 19.831], [6.103, 7.636, 20.051], [7.939, 6.461, 19.563], [9.607, -1.008, 23.674], [6.106, 4.241, 23.677], [9.691, 0.011, 19.744], [2.553, 7.822, 20.0], [7.915, 1.047, 19.546], [2.601, -1.01, 23.677], [2.609, 5.239, 19.567], [7.855, 3.919, 21.861], [0.858, 6.641, 21.66], [6.103, 1.433, 23.627], [9.604, 2.804, 22.157], [4.317, 2.535, 17.9], [2.517, 3.09, 15.937], [7.863, 4.898, 15.162], [5.252, 6.252, 16.461], [4.625, 7.724, 14.159], [7.71, 8.178, 15.743], [1.685, 5.399, 14.487], [6.109, -0.013, 19.846], [3.059, 9.204, 16.094], [0.238, 6.271, 15.938], [9.143, 4.431, 16.346], [4.819, 0.052, 14.575], [7.783, 9.168, 14.527], [0.81, 2.526, 18.068], [2.952, 4.65, 15.215], [5.699, 6.033, 12.895], [6.509, 4.348, 16.291], [5.947, 8.718, 16.305], [7.345, 4.161, 13.826], [3.567, 1.155, 16.074], [9.316, 5.86, 14.17], [4.541, 9.042, 15.171], [3.168, 5.388, 16.79], [7.89, -0.528, 18.06]]}, "run_times": ["melt and quench of 2 cells with the learned potential PET-MAD, 64 runs (166 atoms): 2,355 to 5,177 s each on 4 vCPUs (AMD EPYC, Intel Xeon).", "r²SCAN relaxation, 128 runs (166 atoms): 123 to 894 s each on 16 vCPUs (AMD EPYC, Intel Xeon).", "HSE06 single point, 4 runs (166 atoms): 862 to 1,132 s each on 16 vCPUs (Intel Xeon)."]}